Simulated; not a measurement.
{"formula": "Fe2Rh9Cu", "space_group": "P4/mmm", "property": "magnetic ground state among collinear orders", "method": {"name": "r²SCAN", "program": "dft", "known_error": "On metals of V to Ni other than oxides and halides in our tests, it told rightly whether a magnet has a net moment or is an antiferromagnet in 82 of 96, made strong magnets' net moments 14% too large on average, and gave moments to 13 of 22 that have no magnetic order. Its competing phases and elements may have used any of our builds. Put on one zero, their energies agreed within 0.13 meV per atom in nine of ten, but about one magnetic run in fifty ended in another state."}, "notes": ["The moments are spins alone, and a site's is that within a sphere whose radius is about 0.4 of its atom's shortest bond.", "A label such as Rh3 counts that element's sites, in the structure's order.", "r²SCAN puts the magnetic metals Cr, Fe and Co too low in energy beside many of their compounds, so one that has been made can seem unstable, most of all where that element is among its competing phases.", "Plain r²SCAN's moments in the antiferromagnetic metals that we tested were about right where the measured ones are large, but 1 to 2 μB too high where those are about 2 μB or less. Plain r²SCAN also gives moments, small or large, to many metals that have no magnetic order."], "caution": "Some of these results are doubtful; see the notes after them.", "values": {"magnetic_order": "antiferromagnetic", "kind_of_order_is_decided_in_this_method": false, "net_moment_μB_per_formula_unit": 0.0, "site_moments_μB": {"Fe": [3.37, -3.37], "Rh3": [0.29, -0.29], "Rh4": [0.32, -0.32]}, "list_of_orders": [{"order": "the ground state's order (spins opposed in none of the Fe–Fe pairs at 3.77 Å, all at 3.81 Å and all at 7.52 Å)", "energy_meV_per_magnetic_atom": -7.2}, {"order": "spins opposed in 1/4 of the Fe–Fe pairs at 3.77 Å, none at 3.81 Å and none at 7.52 Å", "energy_meV_per_magnetic_atom": -6.0}, {"order": "parallel spins", "energy_meV_per_magnetic_atom": 0}, {"order": "spins opposed in none of the Fe–Fe pairs at 3.77 Å, all at 3.81 Å and none at 7.52 Å", "energy_meV_per_magnetic_atom": 1.6}, {"order": "spins opposed in all of the Fe–Fe pairs at 3.77 Å, none at 3.81 Å and all at 7.52 Å", "energy_meV_per_magnetic_atom": 123}]}, "structure": {"cell": {"a": 3.772, "c": 11.334}, "sites": [["Fe", "2g", 0, 0, 0.3317], ["Rh", "1c", 0.5, 0.5, 0], ["Rh", "2e", 0, 0.5, 0.5], ["Rh", "2h", 0.5, 0.5, 0.3333], ["Rh", "4i", 0, 0.5, 0.1667], ["Cu", "1a", 0, 0, 0]], "relaxed_in": "r²SCAN", "starting_structure": "a calculated one from the Alexandria database"}, "ground_state": {"method": "r²SCAN", "program": "dft", "energy_above_hull_meV_per_atom": 44}, "notes_on_the_results": {"notes": ["By their coarse meshes of k-points, the list's energies can be several meV off.", "The magnetic order is undecided, since the lowest states are too close to rank with confidence. One of them has a net moment of 9.6 μB per formula unit, and the values are for another. Spins are parallel out to 3.77 Å, and opposed in all of the Fe–Fe pairs at 3.81 Å and in none at 5.33 Å. The spins form alternating (001) layers, 3.8 to 7.5 Å apart.", "This is the lowest state found from 15 collinear starts. The list's distances and energies, per Fe, are from rougher runs with fewer k-points, on the structure relaxed from parallel spins. With the full k-points, this state lies 3.0 meV per Fe below parallel spins. Relaxing the crystal in its magnetic order failed or led to another order, so its structure is not its own minimum. The list leaves out further states, from +6.8 up."]}}